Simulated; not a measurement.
{"formula": "LiCdBO3", "space_group": "P-1", "property": "effective masses", "method": {"name": "r²SCAN without spin–orbit coupling or phonons, as the bare bands' conductivity masses, averaged over each edge's carriers at 300 K", "program": "The DFT code and BoltzTraP2 26.3.1", "known_error": "We have no test on bands as narrow as its holes', whose masses depend strongly on the functional, and whose real carriers often hop as small polarons, while in our tests the electrons' masses of 12 semiconductors were 8% off HSE06's."}, "notes": ["A carrier's mass is the harmonic mean over directions.", "The distance to the next band is the least at one k-point, among the states within 0.1 eV of the edge.", "Coordinates of k are in the reciprocal axes of the conventional cell.", "The remaining notes are on the crystal's structure and ground state.", "The gap in r²SCAN is typically 20 to 30% too narrow, by our tests."], "caution": "Some of these results are doubtful; see the notes after them.", "values": {"electron_mass_mₑ": 0.49, "electron_masses_by_direction_mₑ": {"at 10° from [1−1−1]": 0.46, "at 3° from a": 0.48, "at 5° from [01−1]": 0.54}, "electron_density_of_states_mass_mₑ": 0.48, "effective_density_of_conduction_states_at_300_K_per_cm3": 8.5e+18, "conduction_bottom_at": "Γ", "distance_to_the_next_conduction_band_eV": 3.18, "hole_mass_mₑ": 4.3, "hole_masses_by_direction_mₑ": {"at 17° from [011]": 2.6, "at 15° from [1−11]": 4.1, "at 24° from [10−1]": 14}, "hole_density_of_states_mass_mₑ": 7.3, "effective_density_of_valence_states_at_300_K_per_cm3": 5e+20, "valence_top_at": "zone-boundary point k = (0, 0.5, −0.5)", "distance_to_the_next_valence_band_eV": 0.2}, "structure": {"cell": {"a": 5.2, "b": 5.248, "c": 6.106, "alpha": 89.5, "beta": 67.56, "gamma": 60.96}, "sites": [["Li", "2i", 0.0657, 0.3651, 0.1654], ["Cd", "2i", 0.3437, 0.7411, 0.2656], ["B", "2i", 0.3016, 0.933, 0.7675], ["O", "2i", 0.1303, 0.8558, 0.6821], ["O", "2i", 0.2234, 0.224, 0.8038], ["O", "2i", 0.4589, 0.2839, 0.1762]], "relaxed_in": "r²SCAN", "starting_structure": "a measured one from the Crystallography Open Database"}, "ground_state": {"method": "r²SCAN", "program": "dft", "energy_above_hull_meV_per_atom": 0, "magnetic_order": "none"}, "notes_on_the_results": {"notes": ["HSE06 puts the valence top at Γ, so the holes' masses may differ from these."]}, "run_times": {"this_property": ["r²SCAN single point with band energies, 5 runs (12 atoms, 80 k-points): from 5 s (bands at 261 k-points) to 11 s (bands at 320 k-points) on 16 vCPUs (AMD EPYC), summing to 41 s.", "BoltzTraP2, band interpolation and Boltzmann transport (12 atoms, 4 bands, 750 irreducible k-points): 16 s on 4 vCPUs (Intel Xeon).", "Together these used 12 vCPU-minutes."]}}